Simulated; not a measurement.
{"formula": "ScAu6Si2", "space_group": "P4/mmm", "property": "optical response and colour of a metal", "method": {"name": "r²SCAN", "program": "dft", "known_error": "In our tests on 21 metals, its reflectance near 633 nm missed the measured one by 4 percentage points in the median, but by 19 to 28 in copper, TiN and AuAl₂, and in an earlier test by 38 in VN."}, "notes": ["The spectrum is that of independent particles, without local fields or spin–orbit coupling. The free electrons' damping isn't calculated, but taken as 0.1 eV. The transitions between bands are smeared by 0.1 eV, and their lifetimes, which would smooth peaks and dips, are left out.", "A reflectance is a flat surface's at normal incidence, and the colour is that of its mirror reflection in daylight. They and ε are means over polarisations. The film is free-standing and has that mean ε, and the sunlight is AM1.5G. The sphere is far smaller than the wavelength, and a value for a range is a mean over photon energy.", "r²SCAN puts the filled d bands of Au too high, so any transitions from them begin too low, in a true metal by some tenths of an eV.", "The lowest plasmon is taken as the first energy at which ε₁ rises through zero with an ε₂ under 2, or under 5 if that zero is sharp."], "structure": {"cell": {"a": 4.181, "c": 9.029}, "sites": [["Sc", "1a", 0, 0, 0], ["Au", "1b", 0, 0, 0.5], ["Au", "1d", 0.5, 0.5, 0.5], ["Au", "4i", 0, 0.5, 0.2658], ["Si", "2h", 0.5, 0.5, 0.1239]], "relaxed_in": "r²SCAN", "starting_structure": "a guess, made by putting other elements into a known structure and scaling its cell"}, "values": {"unscreened_plasma_energy_of_free_electrons_eV": 5.14, "polarisation_of_plasmon_and_onset": "none, as they are those of the mean ε", "lowest_plasmon_eV": null, "interband_onset_eV": null, "reflectance_percent": {"450 nm": 54, "550 nm": 53, "633 nm": 57, "650 nm": 57}, "permittivity_at_633_nm": {"ε1": -4.4, "ε2": 16}, "interband_ε2": {"0.5 eV": 101, "0.75 eV": 44, "1 eV": 36, "1.25 eV": 27, "1.5 eV": 21, "2 eV": 16, "3 eV": 14, "5 eV": 5.7}, "plasmonic_quality_−ε1/ε2_at_633_nm": 0.27, "colour_CIELAB": {"L*": 78, "a*": 2, "b*": 0, "C*": 2}, "sunlight_absorbed_by_an_opaque_piece_percent": 35, "daylight_through_a_10_nm_film_percent": 27, "width_of_hyperbolic_range_eV": 0.0, "absorption_of_a_small_sphere_in_water_um2_per_um3": {"400 to 700 nm": 17, "700 to 1350 nm": 5.0}, "mean_interband_ε2_from_800_to_2500_nm": 40}, "ground_state": {"method": "r²SCAN", "program": "dft", "energy_above_hull_meV_per_atom": 76, "magnetic_order": "none"}, "notes_on_the_results": {"notes": ["The mean ε₁ first rises through zero at 5.95 eV, but with an ε₂ of 4.7 that is too damped to count as a plasmon. With such a loss a zero counts only if its width is under a fifth of its energy, and this one's width is 5.65 eV. The mean ε has no plasmon up to 22 eV.", "The mean ε₂ of the transitions between bands is already over 1 at 0.3 eV, the lowest energy that is looked at, so no onset is given.", "At 633 nm, depending on the polarisation, it reflects 55% across c and 60% along c, a contrast of 5 points.", "The absorption of a small sphere of it in water has no strong, clear peak between 0.5 and 5 eV, but rises to 84 μm² per μm³ by 5 eV. The sphere's plasmon needs ε₁ near −3.5 and a small ε₂.", "From 5.79 eV to 6.05 eV, ε₁ is negative for one polarisation and positive for another, and that is the widest of several such stretches. But to count as hyperbolic it has to be larger in size than ε₂ in both, and no such range is 0.05 eV wide. Within that stretch it comes nearest at 5.88 eV, where ε is −0.27 + 4.9i across c and 0.24 + 4.4i along c."]}, "run_times": {"this_property": ["r²SCAN single point with independent-particle optics (9 atoms, 384 k-points, 192-point k-mesh for the optics, 121 bands, k·p interpolation between the k-points): 63 s on 4 vCPUs (AMD EPYC)."]}}